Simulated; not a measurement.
{"formula": "TiMnRh4Zn2", "space_group": "P4/mmm", "property": "magnetic ground state among collinear orders", "method": {"name": "r²SCAN", "program": "dft", "known_error": "On metals of V to Ni other than oxides and halides in our tests, it told rightly whether a magnet has a net moment or is an antiferromagnet in 82 of 96, made strong magnets' net moments 14% too large on average, and gave moments to 13 of 22 that have no magnetic order. Its competing phases and elements may have used any of our builds. Put on one zero, their energies agreed within 0.13 meV per atom in nine of ten, but about one magnetic run in fifty ended in another state."}, "notes": ["The moments are spins alone, and a site's is that within a sphere whose radius is about 0.4 of its atom's shortest bond.", "Plain r²SCAN's moments in the antiferromagnetic metals that we tested were about right where the measured ones are large, but 1 to 2 μB too high where those are about 2 μB or less. Plain r²SCAN also gives moments, small or large, to many metals that have no magnetic order."], "caution": "Some of these results are doubtful; see the notes after them.", "values": {"magnetic_order": "antiferromagnetic", "kind_of_order_is_decided_in_this_method": true, "net_moment_μB_per_formula_unit": 0.0, "site_moments_μB": {"Mn": [3.82, -3.82], "Rh": [0.08, -0.08, 0.0]}, "list_of_orders": [{"order": "the ground state's order (spins opposed in half of the Mn–Mn pairs at 4.26 Å and all at 6.03 Å)", "energy_meV_per_magnetic_atom": -119}, {"order": "spins opposed in half of the Mn–Mn pairs at 4.26 Å and 2/3 at 6.03 Å", "energy_meV_per_magnetic_atom": -81}, {"order": "spins opposed in none of the Mn–Mn pairs at 4.26 Å and 1/3 at 6.03 Å", "energy_meV_per_magnetic_atom": -55}, {"order": "spins opposed in all of the Mn–Mn pairs at 4.26 Å and 1/3 at 6.03 Å", "energy_meV_per_magnetic_atom": -49}, {"order": "parallel spins", "energy_meV_per_magnetic_atom": 0}]}, "structure": {"cell": {"a": 4.259, "c": 6.032}, "sites": [["Ti", "1a", 0, 0, 0], ["Mn", "1d", 0.5, 0.5, 0.5], ["Rh", "4i", 0, 0.5, 0.2497], ["Zn", "1b", 0, 0, 0.5], ["Zn", "1c", 0.5, 0.5, 0]], "relaxed_in": "r²SCAN", "starting_structure": "a calculated one from the Open Quantum Materials Database"}, "ground_state": {"method": "r²SCAN", "program": "dft", "energy_above_hull_meV_per_atom": 0}, "notes_on_the_results": {"notes": ["By their coarse meshes of k-points, the list's energies can be several meV off.", "Spins are opposed in half of the Mn–Mn pairs at 4.26 Å and in all at 6.03 Å. The spins form alternating (101) layers, 3.5 Å apart.", "This is the lowest state found from six collinear starts. The list's distances and energies, per Mn, are from rougher runs with fewer k-points, on the structure relaxed from parallel spins. With the two compared states relaxed and with the full k-points, this state lies 121 meV per Mn below parallel spins. The list leaves out further states, from +1.0 up."]}}